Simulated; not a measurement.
{"formula": "La5Au4Ga", "space_group": "P4/mmm", "property": "Bader charges", "method": {"name": "r²SCAN, with Bader's analysis of the density", "program": "our DFT code", "known_error": "In our tests on over 100 crystals, our DFT code's and VASP's mean charges of an element differed by 0.01 e in the median, and by about 0.3 e at most, in perchlorates, where our DFT code's match a calculation with all the electrons."}, "notes": ["Sites are numbered by element in the order of the structure's list, and are given only where an element's atoms differ by 0.05 e or more.", "A Bader charge is not an oxidation state: in a salt it's usually smaller, and in an alloy it also counts how the atoms share the space.", "Our own script averages the atoms' charges, and gives any maximum of the density on a bond between two like atoms of a non-metal or metalloid to those atoms.", "Electrons between the atoms, as in an electride, count as an atom's unless the density has a maximum there.", "The values leave out spin–orbit coupling."], "values": {"mean_charges_e": {"La": 1.44, "Au": -1.48, "Ga": -1.27}, "charges_of_unlike_sites_e": {"La1": 1.49, "La2": 1.51, "La3": 1.35}, "mean_basin_volumes_Å3": {"La": 23.1, "Au": 30.9, "Ga": 29.2}}, "structure": {"cell": {"a": 3.763, "c": 18.967}, "sites": [["La", "1a", 0, 0, 0], ["La", "2g", 0, 0, 0.2], ["La", "2g", 0, 0, 0.3997], ["Au", "2h", 0.5, 0.5, 0.0992], ["Au", "2h", 0.5, 0.5, 0.2985], ["Ga", "1d", 0.5, 0.5, 0.5]], "relaxed_in": "r²SCAN", "starting_structure": "a calculated one from the Alexandria database"}, "ground_state": {"method": "r²SCAN", "program": "our DFT code", "energy_above_hull_meV_per_atom": 62, "magnetic_order": "none"}, "run_times": {"this_property": ["Our DFT code, r²SCAN single point with Bader charges (10 atoms, 507 k-points): 33 s on 4 vCPUs (AMD EPYC)."]}}